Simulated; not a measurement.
{"formula": "AgBiOSe", "space_group": "Pca2_1", "property": "electric field gradients and quadrupole couplings", "method": {"name": "r²SCAN", "program": "dft", "known_error": "In our tests on 74 crystals, 83 quadrupole couplings of various elements lay typically 10% from the measured ones, and within 25% four times in five, though small ones can be far off."}, "notes": ["The gradients are for atoms at rest. Vzz is the tensor's principal value of largest size. A coupling is the size of eQVzz/h, for the isotope's tabulated quadrupole moment Q (Stone, IAEA, INDC(NDS)-0833, 2021, and for Bi arXiv:2503.19488). The gradients are calculated with harder PAW data than usual, which can change the gradients at elements other than Bi by about a tenth.", "Spin–orbit coupling is left out, which can move the gradients at and beside Bi. In our tests it moved some heavy elements' by next to nothing, and Bi's in Bi₂Se₃ by over half.", "The remaining notes are on the crystal's structure and ground state.", "r²SCAN puts Cu's and Ag's filled d levels too high, so such a compound's gap is typically 0.6 to 1.1 eV too narrow, and can close.", "With spin–orbit coupling a gap in r²SCAN is usually too narrow, so it needn't be nearer the real one than the gap without."], "structure": {"cell": {"a": 5.642, "b": 9.696, "c": 5.618}, "sites": [["Ag", "4a", 0.1831, 0.0144, 0], ["Bi", "4a", 0.0019, 0.3726, 0.2218], ["O", "4a", 0.2487, 0.5001, 0.9624], ["Se", "4a", 0.0004, 0.7953, 0.205]], "relaxed_in": "r²SCAN", "starting_structure": "a calculated one from the Open Quantum Materials Database"}, "values": {"sites": {"Ag": {"Vzz_1e21_V_per_m2": 8.35, "asymmetry": 0.78}, "Bi": {"Vzz_1e21_V_per_m2": -9.14, "asymmetry": 0.09, "Vzz_axis": "at 44° to its shortest bond (to O)", "isotope": "209Bi", "quadrupole_coupling_size_MHz": 93.3, "highest_NQR_line_MHz": 15.5}, "O": {"Vzz_1e21_V_per_m2": -1.35, "asymmetry": 0.53, "isotope": "17O", "quadrupole_coupling_size_MHz": 0.835, "highest_NQR_line_MHz": 0.239}, "Se": {"Vzz_1e21_V_per_m2": 12.4, "asymmetry": 0.3}}}, "ground_state": {"method": "r²SCAN", "program": "dft", "energy_above_hull_meV_per_atom": 0, "magnetic_order": "none"}, "notes_on_the_results": {"notes": ["Among the atoms of Bi, Vzz lies along 4 different directions.", "By Löwdin's projections, Bi's p orbital along the axis of Vzz holds 0.63 electrons, and the two across it 0.59 each on average. These counts move charge from anions to cations, so they compare only between sites with like neighbours, and to about 0.03 electron. In our tests an imbalance of under 0.2 electron followed the gradient poorly.", "The remaining notes are on the crystal's structure and ground state.", "The crystal's relaxation began in space group P2_1 with 16 atoms in the primitive cell, and ended within 0.03 Å of the higher symmetry of space group Pca2_1."]}, "run_times": {"this_property": ["r²SCAN single point with electric field gradients (16 atoms, 120 k-points, 800 eV cutoff): 26 s on 16 vCPUs (AMD EPYC).", "r²SCAN single point (16 atoms, 120 k-points): 16 s on 16 vCPUs (AMD EPYC).", "Together these used 11 vCPU-minutes."]}}